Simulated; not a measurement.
{"formula": "In3Sn", "space_group": "Fm-3m", "property": "Bader charges", "method": {"name": "r²SCAN, with Bader's analysis of the density", "program": "our DFT code", "known_error": "In our tests on over 100 crystals, our DFT code's and VASP's mean charges of an element differed by 0.01 e in the median, and by about 0.3 e at most, in perchlorates, where our DFT code's match a calculation with all the electrons."}, "notes": ["A Bader charge is not an oxidation state: in a salt it's usually smaller, and in an alloy it also counts how the atoms share the space.", "Our own script averages the atoms' charges, and gives any maximum of the density on a bond between two like atoms of a non-metal or metalloid to those atoms.", "Electrons between the atoms, as in an electride, count as an atom's unless the density has a maximum there.", "The values leave out spin–orbit coupling.", "The remaining notes are on the crystal's structure and ground state.", "r²SCAN puts grey tin, the reference for Sn, about 0.1 eV per atom too far below white tin, the metal (against the real difference in Mehl et al., arXiv:2010.07168). So a metal's formation energy can be about 0.1 eV too high for each Sn atom, as our fit to measured intermetallics also finds, with a wide scatter. That changes its energy above the hull only where elemental Sn is a competing phase."], "caution": "The crystal's structure or ground state is in some doubt; see the notes after the results.", "structure": {"cell": {"a": 7.553}, "sites": [["In", "4a", 0, 0, 0], ["In", "8c", 0.25, 0.25, 0.25], ["Sn", "4b", 0.5, 0.5, 0.5]], "relaxed_in": "r²SCAN", "starting_structure": "a calculated one from the Alexandria database"}, "values": {"mean_charges_e": {"In": 0.06, "Sn": -0.19}, "mean_basin_volumes_Å3": {"In": 26.1, "Sn": 29.4}}, "ground_state": {"method": "r²SCAN", "program": "our DFT code", "energy_above_hull_meV_per_atom": 89, "magnetic_order": "none"}, "notes_on_the_results": {"notes": ["The remaining notes are on the crystal's structure and ground state.", "Another structure of this formula, one from the Materials Project in space group C2/m, lies 11 meV per atom below the crystal."]}, "run_times": {"this_property": ["Our DFT code, r²SCAN single point with Bader charges (4 atoms, 2,000 k-points): 13 s on 4 vCPUs (Intel Xeon)."]}}